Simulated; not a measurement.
{"step": "Al(CH3)2Cl* → Al(CH3)2* + Cl*", "covered_by": "Al*, 24 in the cell, or 17.1 a nm²", "face": "Al₃Ti(110)", "about": "Part of a network of reactions for the thermal atomic layer deposition of Al3Ti on itself. The slab was cut from the crystal at rev-vdW-DF2's lattice (a = 3.833, c = 8.610 Å), and is 8.1 Å thick, with its lowest 57% of atoms held and Al outermost. In rev-vdW-DF2 it had the lowest surface energy of 23 endings of 9 low-index faces that aren't polar, each in its smallest cell, at chemical potentials midway between those of the film's equilibria with its two neighbouring solids. In rev-vdW-DF2's tests of this slab with Cl, CO and an adatom, a finer k-mesh than the energies' moved an energy of adsorption by up to 0.03 eV (1.9%), a wider cell (where the site was the same) by 0.007 eV (0.5%), and more held layers by 0.07 eV (4.5%), where the percentages are of those energies' mean size.", "method": "Plane-wave PAW DFT in our DFT code. rev-vdW-DF2 made the structures and vibrations, from starts that learned potentials proposed, and r²SCAN+rVV10, optB88-vdW and RPBE are single points on those structures. optB88-vdW is close kin to rev-vdW-DF2, so their agreement shows little. RPBE has no dispersion, so it binds large fragments too weakly, to the slab and to each other. A star marks what is adsorbed. Energies are electronic, with no zero-point energy unless they say so. PET-MAD ran with D3 dispersion. The slab is Al66Ti18, with its lowest 48 atoms held, in a cell of 1.40 nm² by 27.5 Å, with a dipole correction. Its k-mesh is 2×2 shifted for structures and 3×3 shifted for energies, which are extrapolated from a Gaussian smearing of 0.2 eV. Each energy had a search for lower electronic states. rev-vdW-DF2's also tested for a magnet, and the other methods have spin only where it found one. In a bond or a structure the slab's atoms are marked (s) and the layer's (l), and z is from the slab's highest atom under the layer alone. Atoms count as bonded within 1.22 times the sum of their covalent radii plus 0.1 Å, and hollows of different stacking aren't told apart. Wavenumbers are with the slab held still, so by the reduced mass the stretch of a bond to one of its atoms is too low, by up to about half where that atom is much the lighter. The layer is held still too, so the stretch of a heavy atom's bond to one of its light atoms can be several times too low. The layer serves as the surface. Its atoms stay near their places in the lowest arrangement found in which all touch the slab, and none of the slab's moves by over about 1.8 Å. Each energy is taken against that layer alone. Whatever the equation names is added to the whole layer. Whether such a layer would form, or last at a process's temperature, isn't tested here. Each reactant and product is at its lowest found, in a cell of its own with the whole layer.", "the_layer_alone_in_rev-vdW-DF2": {"copies_by_their_bonds": {"Al to 1 Al": 12, "Al to 5 Al": 6, "Al to 4 Al and 1 Ti": 6}, "contacts_of_bonding_length_between_copies": {"Al–Al": 72}}, "search": "The learned potential PET-MAD began 18 scans and 40 guesses with the bonds half made, and refined the lowest. DFT tried 4 of its lowest paths, and a lower one may exist. Moves between sites are taken to be faster than the step.", "known_errors": ["Against 15 barriers of small molecules on Ru, Rh, Ir and NiAl, derived from measurements (three are those of functionals that match molecular beams, one of them RPBE), the mean absolute error was 0.41 eV (46% of the mean size) in rev-vdW-DF2, 0.50 (55%) in r²SCAN+rVV10, 0.35 (39%) in optB88-vdW and 0.16 (18%) in RPBE. On average rev-vdW-DF2 put the 7 from the gas 0.56 eV (77%) too low, the 5 splittings on the surface 0.29 eV (31%) too low and the 3 recombinations 0.28 eV (22%) too high. In rev-vdW-DF2, 29 differences between them of over 0.2 eV (0.87 on average) were 58% off, and 86% had the right sign. So rev-vdW-DF2 missed our pass mark (0.2 eV and 25%, with differences under 50% off and 85% right in sign). RPBE met it. Trends between faces are barely tested. No measured case had a halogen, a precursor or a large ligand, or was on Mo or a silicide.", "In all 26 whole reactions that were checked against tabulated enthalpies (of metal halides, carbonyls and RuO₄), all four methods put the way from the gaseous precursor to the film too far uphill, by a mean 1.6 to 1.9 eV a molecule (47% to 57% of the mean size). Their spread doesn't show this error, and how it's shared among the steps is unknown.", "That check is of clean faces. Among spectators only two values were checked, water's binding among O on Ru and CO's barrier to burning among O on Rh (with 0.44 of a layer, against the measured 0.5), and the mean absolute error was 0.18 eV (20% of the mean size) in rev-vdW-DF2, 0.33 (37%) in r²SCAN+rVV10, 0.18 (21%) in optB88-vdW and 0.27 (30%) in RPBE. These are too few for a pass.", "A lower arrangement may exist. A fragment that is no step's reactant has seldom had such a start.", "Of 161 random states and tops on covered faces, a search twice as long from another seed found one lower by over 0.1 eV for 29 (18%), by 1.12 eV at most, and only a higher one for 25. It found one for 1 of the 2 that had none.", "In 14 random cases with no spin in the narrower cells, VASP's r²SCAN+rVV10 gave the saddles' heights over their two ends within 0.008 eV of this program's on average (1.0% of their mean size), and 0.04 eV at worst."], "outcome": "The top is a saddle that was converged on DFT's forces, with a negative curvature along its mode. DFT relaxations from its two sides gave the structures before and after it. Those could stop at 0.05 eV/Å, so either may be a shelf and no true minimum.", "top_above_the_reactants_eV": {"covered": {"rev-vdW-DF2": 0.38, "r²SCAN+rVV10": 0.34, "optB88-vdW": 0.42, "RPBE": 0.3, "range": "0.12 eV, 33% of their mean size (0.08 eV without RPBE)"}}, "top_above_the_free_molecule_eV": {"covered": {"rev-vdW-DF2": -0.55, "r²SCAN+rVV10": -0.56, "optB88-vdW": -0.61, "RPBE": 0.1, "range": "0.71 eV, 156% of their mean size (0.06 eV without RPBE)", "signs": "differ, but only by RPBE's"}}, "rates": {"about": "By transition-state theory, at kT/h over the highest in free energy of the top and the two sides, with no tunnelling, diffusion or count of equivalent paths. Where two fragments meet, a constant is per site, and is to be multiplied by both coverages. The adsorbate's atoms vibrate harmonically on a rigid slab, with imaginary modes and those under 50 cm⁻¹ raised to that, which understates the entropy of what is loosely bound. They leave out the layer's own vibrations and the entropy of its arrangements. The products apart have no energy here, so no rise to them is counted.", "°C": [200, 300, 400], "forward": {"rev-vdW-DF2_zero_point_change_to_the_top_eV": -0.02, "rev-vdW-DF2_prefactor_over_the_top_at_300_°C_per_s": "1.4e+13", "log10_rate_constant_per_s": {"rev-vdW-DF2": [9.3, 10.0, 10.5], "r²SCAN+rVV10": [9.7, 10.4, 10.8], "optB88-vdW": [8.9, 9.6, 10.2], "RPBE": [10.2, 10.7, 11.1], "range": [1.3, 1.1, 0.9], "range_without_RPBE": [0.8, 0.8, 0.6]}}, "from_the_gas": {"about": "Of an ideal gas that is trapped at every collision, and then either leaves or takes this step, on 15 sites a nm².", "collisions_per_site_and_s_at_10_Pa": [8400.0, 7600.0, 7000.0], "log10_chance_per_collision": {"rev-vdW-DF2": [0.0, -0.1, -0.2], "r²SCAN+rVV10": [0.0, -0.1, -0.2], "optB88-vdW": [0.0, 0.0, -0.1], "RPBE": [-5.3, -5.0, -4.7], "range": [5.3, 5.0, 4.6], "range_without_RPBE": [0.0, 0.1, 0.1]}}}, "in_rev-vdW-DF2": {"apart": {"Al(CH3)2Cl*": "Al to 2 Al; Cl to 1 Al", "Al(CH3)2*": "Al to 5 Al"}, "along_the_path": {"before": {"eV_against_the_top_on_the_structures_mesh": -0.39, "parting_Al1–Cl10_Å": 2.36, "bonded": "Al to 1 Al; Cl to 1 Al"}, "top": {"eV_against_the_top_on_the_structures_mesh": 0.0, "parting_Al1–Cl10_Å": 4.66, "bonded": "Al to 2 Al; Cl to 1 Al"}, "after": {"eV_against_the_top_on_the_structures_mesh": -0.09, "parting_Al1–Cl10_Å": 5.43, "bonded": "Al to 2 Al; Cl to 2 Al"}}, "at_the_top": {"bonds_to_the_slab_Å": {"Al1–Al(l)": [2.7, 2.76], "Cl10–Al(l)": [2.21]}, "own_bonds_Å": {"Al1–C2": 1.97, "Al1–C6": 1.97}, "bader_charge_e": -0.54, "bader_charges_e": {"Al1": 1.75, "C2": -0.72, "C6": -0.72, "Cl10": -0.82}, "work_function_eV": {"the_layer_alone": 4.32, "with_it": 4.51}, "wavenumbers_cm-1": "33i 46 47 56 58 63 89 105 122 124 209 267 546 582 585 621 668 709 1159 1165 1386 1389 1391 1400 2920 2922 2992 2993 3000 3005", "structure_Å": "Al1 0.00 0.00 5.11; C2 0.05 -1.70 6.10; H3 0.95 -1.73 6.74; H4 0.07 -2.58 5.44; H5 -0.83 -1.78 6.76; C6 -0.01 1.76 5.99; H7 -0.11 2.60 5.28; H8 -0.84 1.83 6.70; H9 0.93 1.90 6.55; Cl10 4.64 -0.40 4.95; Al(l) -1.53 0.01 2.81; Al(l) 1.26 0.01 2.72; Al(l) 3.91 -0.03 2.89"}}, "notes": ["The clean face's top is no saddle.", "Where a top lies below the reactants or the products, the barrier is only the rise to the higher of those."], "doubts": ["Some of these results are doubtful; see the notes after them."], "notes_on_the_results": {"doubts": ["In rev-vdW-DF2 3 of 4 starts of Al(CH3)2Cl* on the clean face didn't stay as they were. The lowest of those became Al(CH3)Cl* + CH3*, 0.35 eV below the given state, which may be short-lived.", "In rev-vdW-DF2 4 of 6 starts of Al(CH3)2* on the clean face didn't stay as they were. The lowest of those became Al(CH3)* + CH3*, 0.07 eV below the given state, which may be short-lived."]}, "run_times": ["a search for a fragment's layers with the learned potential PET-MAD (114 atoms): 1,811 s on 16 vCPUs (AMD EPYC).", "anneals by molecular dynamics, and relaxations with a learned potential, and not DFT (108 atoms): 63 s on one shared H100.", "relaxations with a learned potential, and not DFT (108 atoms): 2 s on one shared H100.", "rev-vdW-DF2 relaxation of a slab in our DFT code, 3 runs (108 atoms): 74 to 128 s each on 16 vCPUs (AMD EPYC).", "rev-vdW-DF2 single point on a slab in our DFT code, with a search for lower electronic states, 4 runs (108 to 118 atoms): 50 to 675 s each on 16 vCPUs (AMD EPYC, Intel Xeon).", "a search for a fragment's poses with the learned potential PET-MAD (118 atoms): 1,012 s on 16 vCPUs (AMD EPYC).", "a search for a step's saddles with the learned potential PET-MAD (118 atoms): 1,076 s on 16 vCPUs (AMD EPYC).", "rev-vdW-DF2 search for a saddle and its ends in our DFT code, with the learned potential PET-MAD choosing the steps (118 atoms): 1,876 s on 16 vCPUs (AMD EPYC).", "r²SCAN+rVV10 single point on a slab in our DFT code, with a search for lower electronic states, 2 runs (108 to 118 atoms): 112 s each on 16 vCPUs (AMD EPYC).", "optB88-vdW single point on a slab in our DFT code, with a search for lower electronic states, 2 runs (108 to 118 atoms): 67 to 156 s each on 16 vCPUs (Intel Xeon).", "RPBE single point on a slab in our DFT code, with a search for lower electronic states, 2 runs (108 to 118 atoms): 28 to 99 s each on 16 vCPUs (AMD EPYC, Intel Xeon).", "rev-vdW-DF2 force constants of an adsorbate by finite differences in our DFT code, 2 runs (118 atoms): 387 to 425 s each on 16 vCPUs (AMD EPYC)."]}